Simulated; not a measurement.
{"what": "One Xe atom of 6.8 eV hits bare Pt(111), at 45° from the normal, as an ion from a plasma would", "aimed_at": "point 24 of an evenly scattered sequence, travelling at 69° from the x axis", "series": "Other records change one of the energy, the projectile, the angle, the aim and the surface.", "method": "Born–Oppenheimer dynamics on r²SCAN forces from plane-wave PAW DFT in VASP, at a cutoff of 400 eV, with the PAW files Pt and Xe_GW, the Γ point, Gaussian smearing of 0.2 eV and no dipole correction. Our script moved the atoms by velocity Verlet, with a varying time step. The slab was relaxed in r²SCAN, to forces of 0.02 eV/Å, and starts at rest, with no thermal or zero-point motion. The Xe arrives as a neutral atom with 6.8 eV far from the surface, and stands for an ion that has been neutralised on its way in. The atoms at the slab's back are on weak springs, with friction and a mass of at least 16 daltons, so that they take up the shock as a deep solid would. Atoms over 5.5 Å to the side of the first contact have a weaker friction, which takes up what would have spread sideways, unless the projectile has touched them or they're off their sites. Spin-polarised states are tried as atoms come loose, but only for H and for those with two or more unpaired electrons when free, and not always for fast ones, which can be taken out from 1 Å beyond a bond's length. If a trial's state is lower, and the atom or group that gains the moment is loose, that gets the difference back as motion, having been pulled back by too high a state. Otherwise the difference is lost. Whatever comes clear of the slab is taken out of the cell, and its energy is corrected for the rest of its way by calculating it and the slab apart. The run ends 60 fs after the last atom had 1 eV or was on its way out, or at a limit of time or steps. It goes on for up to 510 fs after the hardest collision while a halogen, or a projectile heavier than He, is driven in and most of the energy is potential, since it may then rebound. If a bond has changed, an atom other than H is over 2 Å from its place, or the slab has gained or lost an atom, it's then relaxed with its back held, which is a sudden quench.", "surface": "The slab was cut from the bulk crystal, with 5 atomic layers. The lowest 2 are held at the bulk's places. For this impact it was repeated sideways, to 2.33 times the area. The cell is Pt₁₄₀, over 187 Å², and 9.0 Å thick. Here only 28 atoms count as its back, and the rest are free.", "known_errors": "This is one trajectory, and no yield or mean. The first collision changes smoothly with the aim and the energy, but what leaves and what damage stays can change wholly with a shift of a few tenths of an Å, as a real surface's vibrations would bring. The surface is undamaged, where one under a plasma is soon disordered. The electrons stay in their ground state, so an ion's neutralisation energy and any heating of the electrons are left out. The usual cells' sizes and frictions were tested with the learned potential NEP89 and a ZBL repulsion, on 780 impacts of Ar at 25 to 75 eV on 13 surfaces, against cells of about 800 to 1,500 atoms, which for the amorphous ones were wider but no deeper. The projectile's fate was the same in 97%, and the energy that it kept differed by a mean 0.4% of the impact's. Where either cell lost an atom off its top, both lost as many in about 70%. The counts of broken bonds differed by 28% of their mean. In r²SCAN this method passed our check against measured scattering and trapping of noble gases on Pt and W, which doesn't test damage or sputtering. For Xe of 4 to 14 eV on Pt(111), the 89 of 96 trajectories that left at the measured angles lost a mean 47% of their energy, against 53% measured at 800 K (Rettner, Barker and Bethune, Phys. Rev. Lett. 67, 2183 (1991), read off a later replot). Their mean error was 11% of the loss, and 34% of its larger changes, of which 94% had the right sign. That met the mark that we had set beforehand. Of He atoms of 8, 15 and 25 eV on W(100), in a narrower cell of 64 atoms with the c(2×2) reconstruction, 0 of 32, 4 of 32, 9 of 32 weren't reflected, which a thin slab and a short run overstate, against 1%, 6%, 20% measured (van Gorkum and Kornelsen, Radiat. Eff. 52, 25 (1980)). That met the mark that we had set beforehand.", "depths": "Depths count down from the host's top, which is the highest atom of its own elements in the slab at rest, outside any loose molecule, and are negative above that. Bonds are judged by distance.", "first_atoms_near_the_line_of_flight_in_r²SCAN": [{"atom": "Pt", "depth_Å": 0.0, "off_the_line_by_Å": 0.44, "bonded_to": "9 Pt", "its_shortest_bond_Å": 2.77, "Bader_charge_e": -0.05}, {"atom": "Pt", "depth_Å": 0.0, "off_the_line_by_Å": 1.89, "bonded_to": "9 Pt", "its_shortest_bond_Å": 2.77, "Bader_charge_e": -0.05}, {"atom": "Pt", "depth_Å": 2.33, "off_the_line_by_Å": 1.86, "bonded_to": "12 Pt", "its_shortest_bond_Å": 2.77, "Bader_charge_e": 0.04}, {"atom": "Pt", "depth_Å": 2.33, "off_the_line_by_Å": 1.99, "bonded_to": "12 Pt", "its_shortest_bond_Å": 2.77, "Bader_charge_e": 0.04}], "outcome_in_r²SCAN": "The Xe is reflected, and keeps 3.54 eV (52.1% of its energy). Nothing else leaves within 379 fs. No bond is left broken or new.", "the_trajectory_in_r²SCAN": {"fs": 379, "steps": 75, "the_projectile's_greatest_depth_Å": -1.82, "its_closest_approaches_Å": {"Pt": 2.21}, "what_came_clear": [{"what": "Xe", "through": "the top", "clear_after_fs": 319, "kinetic_energy_far_away_eV": 3.54, "degrees_from_the_normal": 46, "turned_by_degrees": 90, "cost_of_the_rest_of_its_way_when_taken_out_eV": 0.04}], "greatest_kinetic_energy_of_one_of_the_slab's_atoms_eV": {"Pt": {"in_the_trajectory": 1.46, "from_a_head-on_collision_of_two_free_atoms": 6.54}}, "where_the_energy_is_at_the_end_eV": {"the_motion_of_all_that_left": 3.54, "the_motion_of_all_that_stayed": 1.34, "potential_energy": 0.88, "taken_up_by_friction": 1.03, "lost_by_the_total's_error": 0.01}, "some_steps": {"columns": ["fs", "the projectile's depth, Å", "its kinetic energy, eV", "its nearest atom, Å", "the slab's kinetic energy, eV", "the potential energy, eV"], "rows": [[1.3, -4.2, 6.87, "Pt 4.44", 0.0, -0.07], [24.0, -3.69, 6.91, "Pt 3.82", 0.0, -0.11], [44.4, -3.23, 6.91, "Pt 3.30", 0.0, -0.11], [64.8, -2.76, 6.76, "Pt 2.83", 0.0, 0.04], [85.8, -2.32, 6.01, "Pt 2.48", 0.02, 0.76], [108.8, -1.95, 4.62, "Pt 2.40", 0.27, 1.9], [130.1, -1.82, 3.01, "Pt 2.21", 0.97, 2.82], [136.1, -1.83, 2.72, "Pt 2.21", 1.33, 2.75], [194.8, -2.59, 3.6, "Pt 3.22", 1.21, 1.9], [222.9, -3.05, 3.65, "Pt 3.67", 1.13, 1.87], [251.0, -3.51, 3.65, "Pt 3.96", 0.86, 2.0], [307.3, -4.43, 3.59, "Pt 4.65", 1.27, 1.34], [348.7, null, null, null, 1.54, 0.9]]}}, "the_hardest_collision": {"about": "The step with the greatest force on the projectile, before anything had left. Its potential energy counts from the slab at rest and the projectile far away, and is a single point in each method on r²SCAN's structures. ", "fs": 130.1, "depth_Å": -1.82, "nearest_atom": "Pt", "distance_Å": 2.21, "r²SCAN_force_eV_per_Å": 9.7, "the_projectile's_kinetic_energy_eV": 3.01, "potential_energy_eV": {"r²SCAN": 2.86, "r²SCAN+rVV10": 2.48, "PBEsol": 2.21, "RPBE": 3.71}, "the_methods'_spread": "1.50 eV, which is 22% of the impact's energy"}, "starting_structure": {"about": "36 atoms at and beneath the first contact, relaxed in r²SCAN. All places are in Cartesian Å, with x and y from the aim, and z from the host's top. The line of flight crosses x = y = 0 at z = 2.00.", "cell": [[14.422, 2.776, 0.0], [-9.615, 11.102, 0.0], [0.0, 0.0, 23.0]], "atoms": ["Pt 0.25 -1.09 0.00", "Pt -2.15 0.30 0.00", "Pt 0.25 -3.86 0.00", "Pt 2.66 -2.48 0.00", "Pt -2.15 3.07 0.00", "Pt -4.55 -3.87 0.00", "Pt -4.56 1.69 0.00", "Pt 2.66 -5.25 0.00", "Pt 2.66 3.07 0.00", "Pt -2.15 -2.48 0.00", "Pt 0.25 1.69 0.00", "Pt 2.66 0.30 0.00", "Pt -4.55 -1.09 0.00", "Pt -2.15 -5.25 0.00", "Pt 5.06 -1.09 0.00", "Pt 0.25 -6.64 0.00", "Pt 0.25 4.46 0.00", "Pt -0.55 -2.48 -2.33", "Pt -0.55 0.30 -2.33", "Pt 1.86 -1.09 -2.33", "Pt -2.95 -1.09 -2.33", "Pt 1.86 -3.86 -2.33", "Pt 1.86 1.69 -2.33", "Pt -2.95 -3.86 -2.33", "Pt -2.95 1.69 -2.33", "Pt -0.55 -5.25 -2.33", "Pt -0.55 3.08 -2.33", "Pt 4.26 -2.47 -2.33", "Pt 4.26 0.30 -2.33", "Pt -5.36 -2.47 -2.33", "Pt -5.35 0.30 -2.33", "Pt -1.35 -1.09 -4.62", "Pt 1.06 -2.47 -4.62", "Pt 1.06 0.30 -4.62", "Pt -1.35 -3.86 -4.63", "Pt -1.35 1.69 -4.62"]}, "run_times": ["r²SCAN relaxation in VASP (140 atoms): 4,048 s on 32 vCPUs (AMD EPYC).", "single points of a free atom or molecule in VASP, in several spin states (r²SCAN) (1 atoms): 139 s on 16 vCPUs (AMD EPYC).", "a leg of a r²SCAN trajectory in VASP, 2 runs (141 atoms): 6,573 to 12,165 s each on 32 vCPUs (Intel Xeon).", "single points in VASP (r²SCAN, r²SCAN+rVV10, PBEsol, RPBE), 2 runs (140 to 141 atoms): 1,139 to 1,150 s each on 32 vCPUs (Intel Xeon).", "single points of a free atom or molecule in VASP, in several spin states (r²SCAN, r²SCAN+rVV10, PBEsol, RPBE) (1 atoms): 111 s on 16 vCPUs (AMD EPYC).", "r²SCAN single point in VASP, with Bader's charges by critic2 (140 atoms): 1,088 s on 32 vCPUs (Intel Xeon)."]}